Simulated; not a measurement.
{"formula": "Pd5Pt4Si4", "space_group": "I4/m", "property": "Bader charges", "method": {"name": "r²SCAN, with Bader's analysis of the density", "program": "our DFT code", "known_error": "In our tests on over 100 crystals, our DFT code's and VASP's mean charges of an element differed by 0.01 e in the median, and by about 0.3 e at most, in perchlorates, where our DFT code's match a calculation with all the electrons."}, "notes": ["Sites are numbered by element in the order of the structure's list, and are given only where an element's atoms differ by 0.05 e or more.", "A Bader charge is not an oxidation state: in a salt it's usually smaller, and in an alloy it also counts how the atoms share the space.", "Our own script averages the atoms' charges, and gives any maximum of the density on a bond between two like atoms of a non-metal or metalloid to those atoms.", "Electrons between the atoms, as in an electride, count as an atom's unless the density has a maximum there.", "The values leave out spin–orbit coupling."], "values": {"mean_charges_e": {"Pd": -0.21, "Pt": -0.88, "Si": 1.15}, "charges_of_unlike_sites_e": {"Pd1": -0.42, "Pd2": -0.16}, "mean_basin_volumes_Å3": {"Pd": 15.6, "Pt": 17.9, "Si": 9.6}}, "structure": {"cell": {"a": 9.91, "c": 3.825}, "sites": [["Pd", "2a", 0, 0, 0], ["Pd", "8h", 0.314, 0.3803, 0], ["Pt", "8h", 0.1131, 0.6021, 0], ["Si", "8h", 0.0757, 0.2411, 0]], "relaxed_in": "r²SCAN", "starting_structure": "a calculated one from the Alexandria database"}, "ground_state": {"method": "r²SCAN", "program": "our DFT code", "energy_above_hull_meV_per_atom": 95, "magnetic_order": "none"}, "run_times": {"this_property": ["Our DFT code, r²SCAN single point with Bader charges (13 atoms, 648 k-points): 26 s on 16 vCPUs (Intel Xeon)."]}}